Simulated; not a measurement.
{"formula": "GaAlSb2", "space_group": "P-4m2", "property": "point defect", "of": {"defect": "Ga on Al's site"}, "method": {"name": "HSE06 supercell at one k-point, with the atoms relaxed from where r²SCAN+rVV10 left them after a search in PBEsol, and corrected for its size, with r²SCAN+rVV10's changes of energy in a larger supercell of 96 atoms", "program": "VASP 6.6.1, with our DFT code for the band gap and the permittivities, and pydefect 0.10.1 for the correction", "known_error": "This sort of defect wasn't checked systematically, but donors' levels deeper than 0.1 eV were 0.3 eV from measured ones on average, and anion vacancies' 0.5 eV; those tests had no larger supercell and no relaxation in the hybrid."}, "notes": ["Charges from +2 to −2 were calculated, in a supercell of 48 atoms whose images lie 11.5 Å apart. There, at one mean-value k-point, away from Γ, VASP relaxed 13 defect structures with PBEsol, and then, with r²SCAN+rVV10, the best at each charge that the defect held. A relaxation stops, often at its first step in the second functional, once it is predicted to gain under 4 meV more in the first or 8 meV in the second, and that gain is counted. One that runs out of steps may have up to 50 meV left. The size correction (after Kumagai and Oba) uses a static permittivity of 13.6.", "An electron that might trap itself beside it wasn't sought. Only the nearest neighbours are listed, so longer bonds may be left out.", "The remaining notes are on the crystal's structure and ground state.", "Without spin–orbit coupling, a narrow gap in r²SCAN+rVV10 of a compound of Sb, Te, Hg or Tl can be too wide as well as too narrow.", "With spin–orbit coupling a gap in r²SCAN+rVV10 is usually too narrow, so it needn't be nearer the real one than the gap without."], "caution": "Some of these results are doubtful; see the notes after them.", "structure": {"cell": {"a": 4.338, "c": 6.129}, "sites": [["Ga", "1a", 0, 0, 0], ["Al", "1c", 0.5, 0.5, 0.5], ["Sb", "2g", 0, 0.5, 0.2487]], "relaxed_in": "r²SCAN+rVV10", "starting_structure": "an ordered model of a disordered alloy, made by putting other elements into a structure from the Materials Project or the Crystallography Open Database and relaxing it with the learned potential PET-OMat"}, "values": {"host_band_gap_eV": 1.1, "stable_charges": [0], "transition_levels": []}, "ground_state": {"method": "r²SCAN+rVV10", "program": "our DFT code", "energy_above_hull_meV_per_atom": 4, "magnetic_order": "none"}, "notes_on_the_results": {"notes": ["VASP then relaxed the perfect cell and one of the defect's structures in HSE06, on the same lattice but without dispersion forces. The perfect cell's atoms moved by up to 0.01 Å, which gained 0.00 eV, and the defect's structures were given the same moves beforehand. The valence-band top is the perfect cell's highest level, moved by r²SCAN's step from its k-point to the true top, and the gap of 1.1 eV is HSE06's by our DFT code. These values leave out spin–orbit coupling, which narrows the ground state's gap by 0.21 eV.", "With r²SCAN+rVV10, VASP also relaxed the states that are stable or nearly so in a larger supercell, of 96 atoms whose images lie 15.0 Å apart, and corrected them likewise. That changed their energies by 0.00 eV at 0. HSE06 wasn't run in that cell, and its energies at those charges are given the same changes.", "The defect is neutral at every Fermi level, with no level found in the gap. No positive state was found to be stable in the gap. No negative state was found to be stable in the gap.", "Counting from the valence-band top, the study from r²SCAN+rVV10's energies, in the same gap, has no level in the gap.", "At a charge of 0, it has 4 Sb at 2.64 Å, where Al had 4 Sb at 2.66 Å.", "The defect's own relaxation in HSE06 gained 0.00 eV at 0.", "Another form of this crystal is 1 meV per atom lower, so this one may be unstable to a distortion that this supercell can't hold."]}, "run_times": {"this_property": ["Our DFT code, r²SCAN single point, 2 runs (4 atoms): 5 s (72 k-points) and 13 s (360 k-points) on 4 vCPUs.", "Our DFT code, r²SCAN single point with band energies, 5 runs (4 atoms, 245 k-points): from 7 s (bands at 7 k-points) to 17 s (bands at 100 k-points) on 4 vCPUs, summing to 53 s.", "Our DFT code, HSE06 single point with band energies (4 atoms, 108 k-points, bands at 2 k-points): 31 s on 16 vCPUs (Intel Xeon).", "Our DFT code, r²SCAN DFPT Γ-point phonons, permittivity and Born charges with their ground state (4 atoms, 245 k-points, 1,568-point k-mesh for the density and further k-points of its own for the field's response): 66 s on 16 vCPUs (Intel Xeon).", "pydefect, finite-size charge corrections, 12 runs: 2 to 4 s each on 4 vCPUs, summing to 27 s.", "Its runs, timed or not, include those on the perfect crystal, and the semilocal search for the defect's structures."]}}